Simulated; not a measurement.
{"formula": "Mg2HgZnSe4", "space_group": "I-42m", "property": "point defect", "of": {"defect": "interstitial H"}, "method": {"name": "HSE06 supercell at one k-point, with the atoms held where r²SCAN+rVV10 left them after a search in PBEsol, and corrected for its size", "program": "VASP 6.6.1, with our DFT code for the band gap and the permittivities, and pydefect 0.10.1 for the correction", "known_error": "Hydrogen's levels were 0.09 eV from measured ones on average in eight semiconductors."}, "notes": ["Charges from +1 to −1 were calculated, in a supercell of 48 atoms whose images lie 11.1 Å apart. There, at one mean-value k-point, away from Γ, VASP relaxed ten defect structures with PBEsol, and then, with r²SCAN+rVV10, the best at each charge that the defect held. A relaxation stops, often at its first step in the second functional, once it is predicted to gain under 4 meV more in the first or 8 meV in the second, and that gain is counted. One that runs out of steps may have up to 50 meV left. The size correction (after Kumagai and Oba) uses a static permittivity of 9.8 to 10.1 by axis.", "Only its likeliest places were calculated, so a lower one may have been missed. Only the nearest neighbours are listed, so longer bonds may be left out.", "The remaining notes are on the crystal's structure and ground state.", "The gap in r²SCAN+rVV10 is typically 20 to 30% too narrow, by our tests.", "With spin–orbit coupling a gap in r²SCAN+rVV10 is usually too narrow, so it needn't be nearer the real one than the gap without."], "structure": {"cell": {"a": 5.936, "c": 11.681}, "sites": [["Mg", "4d", 0, 0.5, 0.25], ["Hg", "2a", 0, 0, 0], ["Zn", "2b", 0, 0, 0.5], ["Se", "8i", 0.2338, 0.2338, 0.3747]], "relaxed_in": "r²SCAN+rVV10", "starting_structure": "a calculated one from the Alexandria database"}, "values": {"host_band_gap_eV": 2.13, "stable_charges": [1, -1], "transition_levels": [{"charges": "+1/-1", "above_valence_band_eV": 1.89, "below_conduction_band_eV": 0.25}]}, "ground_state": {"method": "r²SCAN+rVV10", "program": "our DFT code", "energy_above_hull_meV_per_atom": 29, "magnetic_order": "none"}, "notes_on_the_results": {"notes": ["VASP then ran HSE06 on four of the defect's structures and on the perfect cell, with the atoms held. Those are the states that were stable in r²SCAN or might become so, and the hybrid hasn't tested any other charge. The valence-band top is the perfect cell's highest level, moved by r²SCAN's step from its k-point to the true top, and the gap of 2.1 eV is HSE06's by our DFT code. These values leave out spin–orbit coupling, which narrows the ground state's gap by 0.11 eV.", "As the Fermi level rises through the gap, the defect's charge goes from +1 to −1. (+1/−1) lies 1.89 eV above the valence-band top and 0.25 eV below the conduction-band bottom. It takes more than one electron at once (negative U), and there the charge 0 lies 0.22 eV higher by a hydrogen-like estimate.", "Counting from the valence-band top, the study from r²SCAN+rVV10's energies, in the same gap, has (+1/−1) at 1.75 eV.", "At a charge of +1, it has 1 Se at 1.50 Å, and one Hg atom has moved 0.8 Å away from it. At a charge of −1, it has 1 Zn at 1.70 Å and 2 Mg at 2.11 Å, and one Zn atom has moved 1.0 Å towards it."]}, "run_times": {"this_property": ["Our DFT code, r²SCAN single point, 2 runs (8 atoms): 8 s (75 k-points) and 9 s (200 k-points) on 4 vCPUs (Intel Xeon 6975P-C).", "Our DFT code, r²SCAN single point with band energies, 3 runs (8 atoms): from 9 s (75 k-points, bands at 3 k-points) to 15 s (75 k-points, bands at 49 k-points) on 4 vCPUs, summing to 33 s.", "Our DFT code, HSE06 single point (8 atoms, 75 k-points): 30 s on 16 vCPUs (AMD EPYC).", "Our DFT code, r²SCAN DFPT Γ-point phonons, permittivity and Born charges with their ground state (8 atoms, 75 k-points, 7×7×7 k-mesh for the density and further k-points of its own for the field's response): 88 s on 4 vCPUs (AMD EPYC 9R45).", "pydefect, finite-size charge corrections, 16 runs: 2 to 3 s each on 4 vCPUs (AMD EPYC), summing to 38 s.", "Its runs, timed or not, include those on the perfect crystal, and the semilocal search for the defect's structures."]}}